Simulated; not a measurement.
{"property": "capture of carriers at a defect's level", "host": "silicon", "formula": "Si", "space_group": "Fd-3m", "defect": "Sn on a site of Si next to an interstitial Cu", "symbol": "Sn_Si–Cu_i", "level": "(+1/0)", "series": ["Capture at the levels of Sn_Si–Cu_i in silicon", "Capture at the (+1/0) level of Sn_Si in silicon, alone and with a neighbouring defect", "Capture at the (+1/0) level of Cu_i in silicon, alone and with a neighbouring defect"], "method": "Every value is calculated by DFT, and not measured, in our plane-wave PAW DFT code. Each is under its method's name: the screened hybrid HSE06; DD-r²SCAN, which is r²SCAN with a share of 1/ε∞ = 0.089 of unscreened exact exchange; the middle-range hybrid HISS; or plain r²SCAN, whose gap is too narrow. The cell has 216 sites, on r²SCAN's lattice, with a shifted 2×2×2 k-mesh and smooth cutoffs centred on 360 eV (HSE06 and HISS) and 450 eV (DD-r²SCAN and r²SCAN). Each charge's start came from a search of many sites, shapes and spins in r²SCAN and HSE06, on an earlier build. HSE06 relaxed those starts. To find two states that a downhill path joins, one charge's structure is then given the other charge and relaxed. Each method relaxed both states at those spins, and followed each along the line through the minima, with closed shells kept unpolarised. Lower electronic states were searched for at both minima's structures, and not at the other points. The points take a looser SCF tolerance than the default, which moved a test's energy by under 0.2 meV. Where the carrier leaves its orbital on the defect, the difference of the two curves is extended as a straight line. Levels have Kumagai and Oba's correction (Phys. Rev. B 89, 195205), and count from that method's own band edges. Cross-sections follow Alkauskas, Yan and Van de Walle (Phys. Rev. B 90, 075202), on each method's anharmonic curves. All take HSE06's electron–phonon coupling with the bands within 26 meV of the edge, uncorrected for the cell's charge, and a point charge's Sommerfeld factor at HSE06's harmonic mean mass. That analysis is by our own code. There is no spin–orbit coupling, dispersion term, vibrational entropy or narrowing of the gap by vibrations.", "lab_check": {"result": "This kind missed most of the marks that were set before it was compared with measurements. Only its levels passed. The figures are HSE06's, mostly for Si, Ge and GaN, and no gate oxide or silicon nitride was checked.", "levels": "Passed in HSE06 and DD-r²SCAN, and missed in the other two. 55 of 57 were found, and missed by 0.13 eV on average (10% of the gap), and by up to 0.67. DD-r²SCAN's missed by 0.13, HISS's by 0.18 and r²SCAN's by 0.28. Differences within a host missed by 0.14 eV, which is 90% of their mean size, though those over 0.2 eV had the right sign in 93% of pairs. The only three in oxides (Ga₂O₃ and ZnO) were all about 0.4 eV too shallow (34 to 71% of their depth). HSE06's gaps of GaN and AlN are 8% too narrow, and the other hybrids' 5 to 16% too wide. Oxides' gaps may be further off.", "relaxation_energies": "Missed. 20 were too large by 0.17 eV on average (53% of the measured mean), as an offset and not a factor, and the other hybrids' were larger still. In GaN about 0.07 eV of that comes from how the measured ones are defined. Changes within a host were good to 28%, and those over 0.1 eV had the right sign in 96% of pairs. Ten phonon energies were 37% too low, largely as they leave out the ions beyond the cell.", "light": "Missed. All 16 energies were too low, by 0.45 eV on average (17%; DD-r²SCAN's missed by 12% and HISS's by 11%) and by up to 1.3 in ZnO, though changes over 0.2 eV within a host all had the right sign. Ten widths in GaN were within 11% on average, but their order was unreliable.", "cross_sections": "Missed badly. 30 of 44 got a value. The 16 that release under three times their relaxation energy were off by a median factor of 10, and by up to 10⁵. The other 14 were off by a median factor of about 6,000, and by up to 10¹⁰ or more, nearly all too low, as were all 7 at attractive centres.", "barriers": "Missed. The cross-sections' own had a value for only 11, which missed by 0.02 eV on average, or as much as their size. Of the 16 classical barriers on the curves, 8 were under 0.1 eV, and the rest were 0.12 to 2.3 eV. So a high barrier or a small cross-section here doesn't show that the real capture is slow."}, "known_error": "A random sample, of 69 levels of 25 defects, was repeated in HSE06 in a cell about twice as large, at one k-point. In gaps over 2 eV the levels moved by 0.3% of the gap on average, the relaxation energies by 1.5% of their mean and the barriers by 5% of theirs. In narrower gaps those were 1.3%, 7% and 27%, the last mostly in a few cases. Cross-sections typically moved under twofold, but at worst by over 10⁵ (in Ge). By the later, fuller set of those repeats, about one in nine distances between the minima, and one in seven Huang–Rhys factors, moved by 10% or more. Searching 26 crossings in all coordinates changed their barriers by about 20% of their mean, and lowered 5 by over 0.1 eV. In a small cell, VASP's HSE06 repeated 172 sums of the two relaxation energies to 0.3% of their mean in the wider gaps, and to 0.5% in the narrower. In one more it ended in another electronic state, and was 55% higher. A barrier that rests on an extended curve is rough. Searching 61 defects again, with three times the random moves, found a lower state at 7 of their 183 stable charges (4%).", "definitions": "Q is the mass-weighted distance along the straight line from the higher charge's minimum (x = 0) to the lower's (x = 1). A charge's relaxation energy is its energy at the other's structure above its own minimum. Its phonon energy is from the cell's curvature along Q about that minimum, and its Huang–Rhys factor counts the phonons in its relaxation. A barrier on the curves is the least classical energy at which the two states meet, with the carrier at its band's edge. Tunnelling or a crossing off the line can make a real activation energy far lower, and a repulsive centre's field adds to it. Marcus's is (released − λ)²/4λ, for the mean relaxation energy λ, where the two are within twofold. A capture is inverted if it releases more than the final charge's relaxation energy. Light's energies are vertical ones, between the level and that band's edge. They're given where they lie in the gap and both charges keep the carrier on the defect, and don't show that it glows. A width is at half height, for a Gaussian. It takes one vibration along the line for all those in the cell, and so is narrower than they would give wherever soft and stiff ones both take part. A cross-section is for direct capture by many phonons alone, into one final structure, and is the coefficient over √(3kT/m), with the density-of-states mass. It leaves out capture through excited or hydrogen-like states, other vibrations, Auger capture and light, so a real one can be far larger. The carrier is taken to be in its band, though many oxides trap holes by themselves. A host's atom between the sites, with an empty site beside it, has sometimes just swung aside by about 1 Å, with its bonds whole. A small v is a vacancy.", "notes_with_values_in_HSE06_unless_they_name_another_method": ["Some of these results are doubtful; see the notes after them."], "band_gap_eV": {"HSE06": 1.14, "DD-r²SCAN": 1.15, "HISS": 1.42, "r²SCAN": 0.77}, "level_above_valence_band_eV": {"HSE06": 1.07, "DD-r²SCAN": 0.99, "HISS": 1.35, "r²SCAN": 0.68}, "distance_between_the_minima_u½Å": {"HSE06": 0.26, "DD-r²SCAN": 0.28, "HISS": 0.25, "r²SCAN": 0.26}, "longest_move_of_an_atom_Å": {"HSE06": 0.01, "DD-r²SCAN": 0.01, "HISS": 0.01, "r²SCAN": 0.01}, "states": [{"charge": 1, "net_spin_μB": 0, "structure_in_HSE06": "One Sn lies on a 4-fold site of Si, with 4 Si at 2.53 to 2.59 Å and 1 Cu at 2.77 Å. One Cu lies between the sites, with 9 Si at 2.44 to 2.78 Å and 1 Sn at 2.77 Å. Those two atoms are 2.77 Å apart.", "relaxation_energy_eV": {"HSE06": 0.01, "DD-r²SCAN": 0.01, "HISS": 0.01, "r²SCAN": 0.01}, "phonon_energy_meV": {"HSE06": 31, "DD-r²SCAN": 32, "HISS": 33, "r²SCAN": 31}, "Huang_Rhys_factor": {"HSE06": 0.25, "DD-r²SCAN": 0.3, "HISS": 0.24, "r²SCAN": 0.25}}, {"charge": 0, "net_spin_μB": 1, "structure_in_HSE06": "One Sn lies on a 4-fold site of Si, with 4 Si at 2.52 to 2.59 Å and 1 Cu at 2.77 Å. One Cu lies between the sites, with 9 Si at 2.44 to 2.77 Å and 1 Sn at 2.77 Å. Those two atoms are 2.77 Å apart.", "relaxation_energy_eV": {"HSE06": 0.01, "DD-r²SCAN": 0.01, "HISS": 0.01, "r²SCAN": 0.01}, "phonon_energy_meV": {"HSE06": 31, "DD-r²SCAN": 31, "HISS": 32, "r²SCAN": 30}, "Huang_Rhys_factor": {"HSE06": 0.24, "DD-r²SCAN": 0.29, "HISS": 0.24, "r²SCAN": 0.25}}], "electron_capture": {"reaction": "Sn_Si–Cu_i(+1) + e⁻ → Sn_Si–Cu_i(0)", "centre": "attractive", "energy_released_eV": {"HSE06": 0.08, "DD-r²SCAN": 0.16, "HISS": 0.07, "r²SCAN": 0.09}, "barrier_rests_on_an_extended_curve_in": "HSE06, DD-r²SCAN, HISS and r²SCAN", "barrier_on_the_curves_eV": {"HSE06": 0.2, "DD-r²SCAN": 1.04, "HISS": 0.17, "r²SCAN": 0.28}, "Marcus's_barrier_eV": {"HSE06": 0.15, "DD-r²SCAN": 0.63, "HISS": 0.13, "r²SCAN": 0.22}, "emitted_light_eV": {"HSE06": 0.07, "DD-r²SCAN": 0.15, "HISS": 0.06, "r²SCAN": 0.08}, "its_width_at_0_K_eV": {"HSE06": 0.04, "DD-r²SCAN": 0.04, "HISS": 0.04, "r²SCAN": 0.04}, "absorbed_light_that_frees_the_carrier_eV": {"HSE06": 0.08, "DD-r²SCAN": 0.17, "HISS": 0.08, "r²SCAN": 0.1}, "doubts_on_the_cross_section": "In HSE06 the capture releases over three times its relaxation energy, where one vibration gives far too little, and other routes usually take over. An attractive centre often captures much faster through its hydrogen-like states.", "direct_multiphonon_cross_section_at_300_K_cm²": {"HSE06": 8.5e-15, "DD-r²SCAN": 9.6e-17, "HISS": 9.2e-15, "r²SCAN": 4.9e-15}, "its_range_among_the_hybrids_in_decades": 2.0, "in_HSE06": {"coupling_eV_per_u½Å": 0.028, "coupling_taken_at": "Sn_Si–Cu_i(+1)", "Sommerfeld_factor_at_300_K": 7.4, "coefficient_at_300_K_cm³_per_s": 1.8e-07, "cross_section_cm²": {"150 K": 1.1e-14, "450 K": 8.1e-15}, "its_activation_energy_near_300_K_eV": -0.01}}, "hole_capture": {"reaction": "Sn_Si–Cu_i(0) + h⁺ → Sn_Si–Cu_i(+1)", "centre": "neutral", "energy_released_eV": {"HSE06": 1.07, "DD-r²SCAN": 0.99, "HISS": 1.35, "r²SCAN": 0.68}, "barrier_on_the_curves_eV": {"HSE06": "over 2.5", "DD-r²SCAN": "over 2.5", "HISS": "over 2.5", "r²SCAN": "over 2.5"}, "Marcus's_barrier_eV": {"HSE06": "over 2.5", "DD-r²SCAN": "over 2.5", "HISS": "over 2.5", "r²SCAN": "over 2.5"}, "emitted_light_eV": {"HSE06": 1.06, "DD-r²SCAN": 0.98, "HISS": 1.34, "r²SCAN": 0.68}, "its_width_at_0_K_eV": {"HSE06": 0.04, "DD-r²SCAN": 0.04, "HISS": 0.04, "r²SCAN": 0.04}, "absorbed_light_that_frees_the_carrier_eV": {"HSE06": 1.07, "DD-r²SCAN": 1.0, "HISS": 1.36, "r²SCAN": 0.69}, "doubts_on_the_cross_section": "In HSE06 the capture releases over three times its relaxation energy, where one vibration gives far too little, and other routes usually take over.", "direct_multiphonon_cross_section_at_300_K_cm²": {"HSE06": "under 1e-24", "DD-r²SCAN": "under 1e-24", "HISS": "under 1e-24", "r²SCAN": "under 1e-24"}, "in_HSE06": {"coupling_eV_per_u½Å": 0.0027, "coupling_taken_at": "Sn_Si–Cu_i(+1)", "Sommerfeld_factor_at_300_K": 1.0}}, "agreement_between_methods": {"the_level_lies": {"in the gap's upper half": "HSE06, DD-r²SCAN, HISS and r²SCAN"}, "the_lower_barrier_on_the_curves_is": {"the electron's": "HSE06, DD-r²SCAN, HISS and r²SCAN"}, "the_electron's_capture_is": {"inverted": "HSE06, DD-r²SCAN, HISS and r²SCAN"}, "the_hole's_capture_is": {"inverted": "HSE06, DD-r²SCAN, HISS and r²SCAN"}, "range_of_λ_among_the_hybrids_as_percent_of_its_mean": 20}, "atoms_in_HSE06": {"orbital_that_takes_the_carrier": "By Löwdin's projections at x = 0.5 and one k-point, which can make like atoms differ, it has 12% on Cu1 (mostly s), and 25% on the half of the atoms that is furthest from the defect.", "bonds_and_near_distances_that_change_most_Å_from_+1_to_0": ["Si11–Cu1 2.777 → 2.768", "Si10–Cu1 2.776 → 2.768", "Si9–Cu1 2.776 → 2.767", "Si8–Cu1 2.775 → 2.767", "Si4–Cu1 2.466 → 2.458", "Si7–Si2 2.393 → 2.385"], "columns": "atom | place at x = 0, in Å from the defect's middle | move to x = 1, in Å | moments at x = 0 and 1, in μB", "nearest_atoms": ["Cu1 | -1.39 0.00 0.00 | 0.01 0.00 0.00 | 0.00 0.07", "Sn1 | 1.39 0.00 0.00 | 0.01 0.00 0.00 | 0.00 0.01", "Si1 | -2.81 -1.40 -1.40 | 0.00 0.01 0.01 | 0.00 0.02", "Si2 | -2.81 1.40 1.40 | 0.00 -0.01 -0.01 | 0.00 0.02", "Si3 | -0.12 -1.49 1.50 | 0.00 0.00 -0.01 | 0.00 0.02", "Si4 | -0.12 1.50 -1.49 | 0.00 -0.01 0.01 | 0.00 0.02", "Si5 | 2.79 -1.48 -1.48 | 0.00 0.00 0.00 | 0.00 0.01", "Si6 | 2.79 1.48 1.48 | 0.00 0.00 0.00 | 0.00 0.01", "Si7 | -4.15 0.00 0.00 | 0.00 0.00 0.00 | 0.00 0.02", "Si8 | -1.44 -2.77 0.00 | 0.00 0.01 0.00 | 0.00 0.01", "Si9 | -1.44 0.00 -2.77 | 0.00 0.00 0.01 | 0.00 0.01", "Si10 | -1.44 0.00 2.78 | 0.00 0.00 -0.01 | 0.00 0.01", "Si11 | -1.44 2.78 0.00 | 0.00 -0.01 0.00 | 0.00 0.01"]}, "curves_in_HSE06": {"columns": "x | Q in u½Å | the cell's energy in eV above its own minimum, of Sn_Si–Cu_i(+1) | of Sn_Si–Cu_i(0). Brackets mark a point that the curve leaves out, as one charge's electrons are changing their state there or before it, and a dash one that wasn't obtained.", "points": ["-18.48 | -4.73 | 2.598 | –", "-13.53 | -3.46 | 1.399 | (1.528)", "-8.84 | -2.26 | 0.599 | (0.712)", "-4.26 | -1.09 | 0.139 | 0.205", "0.00 | 0.00 | 0.000 | 0.007", "0.50 | 0.13 | 0.002 | 0.002", "1.00 | 0.26 | 0.008 | 0.000", "5.32 | 1.36 | 0.220 | 0.141", "9.92 | 2.54 | 0.765 | 0.602", "14.57 | 3.73 | 1.657 | 1.402", "19.42 | 4.97 | 2.959 | 2.603"]}, "host_crystal": {"primitive_cell_Å": ["0.0000 2.7221 -2.7221", "-2.7221 -2.7221 0.0000", "0.0000 2.7221 2.7221"], "supercell_matrix": [[-3, -6, -3], [-3, 0, 3], [-3, 0, -3]], "nearest_image_Å": 16.3, "means_over_directions_in_HSE06": {"optical_permittivity": 11.22, "static_permittivity": 11.2}, "masses_of_one_band_and_valley_in_HSE06": {"electron": {"density_of_states": 0.32, "harmonic_mean": 0.26}, "hole": {"density_of_states": 0.57, "harmonic_mean": 0.22}}}, "notes_on_the_results": {"notes_with_values_in_HSE06_unless_they_name_another_method": ["In HSE06, HISS and r²SCAN the carrier's orbital reaches across much of the cell, so its values may depend on the cell's size."]}, "run_times": ["HSE06 relaxation and search for lower electronic states in our DFT code, 3 runs (217 atoms): 31 to 42 s each on one H100.", "HSE06 in our DFT code: both charges' relaxations, the points of both curves, and the searches for lower electronic states (217 atoms): 304 s on one H100.", "HSE06 relaxation of the perfect supercell, and band edges in the primitive cell, in our DFT code (216 atoms): 15 s on one H200.", "HSE06 electron–phonon couplings with the band edges in our DFT code (217 atoms): 326 s on one H100.", "DD-r²SCAN in our DFT code: both charges' relaxations, the points of both curves, and the searches for lower electronic states (217 atoms): 560 s on one H100.", "DD-r²SCAN relaxation of the perfect supercell, and band edges in the primitive cell, in our DFT code (216 atoms): 22 s on one H200.", "HISS in our DFT code: both charges' relaxations, the points of both curves, and the searches for lower electronic states (217 atoms): 309 s on one H100.", "HISS relaxation of the perfect supercell, and band edges in the primitive cell, in our DFT code (216 atoms): 27 s on one H200.", "r²SCAN in our DFT code: both charges' relaxations, the points of both curves, and the searches for lower electronic states (217 atoms): 3,455 s on 32 vCPUs (AMD EPYC 9755).", "r²SCAN relaxation of the perfect supercell, and band edges in the primitive cell, in our DFT code (216 atoms): 46 s on 32 vCPUs (AMD EPYC)."]}